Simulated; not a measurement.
{"formula": "Mg4Ir2InSn", "space_group": "P-6m2", "property": "relaxed structure and formation energy", "method": {"name": "r²SCAN", "program": "dft", "known_error": "On alloys and other crystals with few anions or none in our tests, it missed measured formation enthalpies by 0.05 eV per atom and volumes by 1.5% on average. Its competing phases and elements may have used any of our builds. Put on one zero, their energies agreed within 0.13 meV per atom in nine of ten, but about one magnetic run in fifty ended in another state."}, "notes": ["A learned potential took the relaxation's first steps, and DFT finished it. No distortion of lower symmetry was looked for, except any that an order of spins or orbitals brings, so the crystal may be unstable against one.", "The values with spin–orbit coupling rest on a further run, with no atom moved. All the others leave it out.", "The hull is built from a list of measured and predicted phases of these elements, in the same method. Most of those were relaxed by a learned potential and then loosely by DFT, which in a few left the potential's cell as it was.", "In our tests the cohesive energies of 22 transition metals missed by 0.4 eV per atom on average, and a compound carries its elements' errors in proportion.", "The states at the Fermi level are averaged over about 0.1 eV.", "A label such as Mg1 counts that element's sites, in the structure's order.", "Our list of phases has no other structure of this formula, so none was compared.", "r²SCAN puts grey tin, the reference for Sn, about 0.1 eV per atom too far below white tin, the metal (against the real difference in Mehl et al., arXiv:2010.07168). So a metal's formation energy can be about 0.1 eV too high for each Sn atom, as our fit to measured intermetallics also finds, with a wide scatter. That changes its energy above the hull only where elemental Sn is a competing phase."], "structure": {"cell": {"a": 4.578, "c": 8.459}, "sites": [["Mg", "2g", 0, 0, 0.3244], ["Mg", "2h", "1/3", "2/3", 0.1699], ["Ir", "1a", 0, 0, 0], ["Ir", "1d", "1/3", "2/3", 0.5], ["In", "1e", "2/3", "1/3", 0], ["Sn", "1f", "2/3", "1/3", 0.5]], "relaxed_in": "r²SCAN", "before_relaxation": {"source": "a calculated one from the Open Quantum Materials Database", "space_group": "P-6m2", "cell": {"a": 4.615, "c": 8.488}, "sites": [["Mg", "2g", 0, 0, 0.325], ["Mg", "2h", "1/3", "2/3", 0.1719], ["Ir", "1a", 0, 0, 0], ["Ir", "1d", "1/3", "2/3", 0.5], ["In", "1e", "2/3", "1/3", 0], ["Sn", "1f", "2/3", "1/3", 0.5]]}}, "values": {"formation_energy_eV_per_atom": -0.403, "energy_above_hull_meV_per_atom": 12, "cohesive_energy_eV_per_atom": 3.75, "band_gap_eV": 0.0, "states_at_fermi_level_per_eV_per_atom": 0.58, "unenhanced_sommerfeld_coefficient_mJ_per_K2_per_mol_of_atoms": 1.38, "density_g_per_cm3": 7.74, "volume_Å3_per_atom": 19.19, "magnetic_order": "none", "formation_energy_with_spin_orbit_eV_per_atom": -0.396, "band_gap_with_spin_orbit_eV": 0.0, "states_at_fermi_level_with_spin_orbit_per_eV_per_atom": 0.57, "dimensions_of_bonding": 3, "is_polar": false, "nearest_neighbours_Å": {"Ir–In": 2.64, "Ir–Sn": 2.64, "Mg–Ir": 2.74}, "neighbours": {"Mg1": "4 Ir (1 at 2.74 and 3 at 3.03 Å), 4 Mg (3 at 2.95 and 1 at 2.97 Å) and 3 Sn at 3.03 Å", "Mg2": "4 Ir (1 at 2.79 and 3 at 3.01 Å), 4 Mg (1 at 2.87 and 3 at 2.95 Å) and 3 In at 3.01 Å", "Ir1": "3 In at 2.64 Å and 8 Mg (2 at 2.74 and 6 at 3.01 Å)", "Ir2": "3 Sn at 2.64 Å and 8 Mg (2 at 2.79 and 6 at 3.03 Å)", "In": "3 Ir at 2.64 Å and 6 Mg at 3.01 Å", "Sn": "3 Ir at 2.64 Å and 6 Mg at 3.03 Å"}, "lowest_mixture_of_other_formulas": [{"formula": "Mg2IrIn", "space_group": "P6_3/mmc", "share_of_atoms": 0.5, "formation_energy_eV_per_atom": -0.379, "structure_is_from": "OQMD"}, {"formula": "Mg2IrSn", "space_group": "P6_3/mmc", "share_of_atoms": 0.5, "formation_energy_eV_per_atom": -0.452, "structure_is_from": "OQMD"}], "energy_above_that_mixture_meV_per_atom": 12}, "notes_on_the_results": {"notes": ["The formation energy is relative to hcp Mg, fcc Ir, tetragonal In and grey Sn.", "No lower state came from starting with parallel or opposed spins."]}, "run_times": {"relaxation_and_ground_state": ["The learned potential PET-MAD, first guess at the structure, which DFT may not use (8 atoms): 11 s on 4 vCPUs (Intel Xeon).", "r²SCAN single point, 6 runs (8 atoms): from 8 s (256 k-points, light settings) to 17 s (75 k-points, spin-polarised) on 4 vCPUs (AMD EPYC), summing to 84 s.", "r²SCAN single point, 3 runs (16 atoms, 128 k-points, spin-polarised, light settings): 11 to 18 s each on 16 vCPUs (AMD EPYC), summing to 46 s.", "r²SCAN relaxation (8 atoms, 320 k-points, 5 steps): 17 s on 4 vCPUs (AMD EPYC).", "r²SCAN relaxation (8 atoms, 726 k-points, 6 steps): 17 s on 16 vCPUs (AMD EPYC).", "r²SCAN single point with band energies (8 atoms, 405 k-points, bands at 128 k-points): 28 s on 4 vCPUs (AMD EPYC).", "r²SCAN single point with density of states (8 atoms, 196 k-points, 1,568-point k-mesh for the density of states): 17 s on 4 vCPUs (AMD EPYC).", "r²SCAN+SOC single point with density of states (8 atoms, 196 k-points, 1,568-point k-mesh for the density of states): 23 s on 16 vCPUs (AMD EPYC).", "Together these used 33 vCPU-minutes."]}}